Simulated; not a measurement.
{"formula": "IrP2", "space_group": "P2_1/c", "property": "point defect", "of": {"defect": "interstitial H"}, "method": {"name": "HSE06 supercell at one k-point, with the atoms held where r²SCAN left them after a search in PBEsol, and corrected for its size", "program": "VASP 6.6.1, with our DFT code for the band gap and the permittivities, our DFT code for the step to the valence-band top, and pydefect 0.10.1 for the correction", "known_error": "Hydrogen's levels were 0.09 eV from measured ones on average in eight semiconductors. Any check of this hybrid's levels against measurement, here or in the notes, used r²SCAN's step from the supercell's highest filled level to the valence-band top. None was repeated with the hybrid's own step, which is used here. That step is calculated in our DFT code, and is taken to be the same in VASP."}, "notes": ["Charges from +1 to −1 were calculated, in a supercell of 72 atoms whose images lie 11.0 Å apart. There, at one mean-value k-point, away from Γ, VASP relaxed 15 defect structures with PBEsol, and then, with r²SCAN, the best at each charge that the defect held. A relaxation stops, often at its first step in the second functional, once it is predicted to gain under 4 meV more in the first or 8 meV in the second, and that gain is counted. One that runs out of steps may have up to 50 meV left. The size correction (after Kumagai and Oba) uses a static permittivity of 20 to 22 by axis.", "Only its likeliest places were calculated, so a lower one may have been missed. Only the nearest neighbours are listed, so longer bonds may be left out."], "structure": {"cell": {"a": 5.771, "b": 5.806, "c": 5.87, "beta": 111.32}, "sites": [["Ir", "4e", 0.2278, 0.0011, 0.2085], ["P", "4e", 0.1654, 0.1235, 0.8119], ["P", "4e", 0.3422, 0.6183, 0.1298]], "relaxed_in": "r²SCAN", "starting_structure": "a calculated one from the Materials Project"}, "values": {"host_band_gap_eV": 1.17, "stable_charges": [1, -1], "further_charges_may_be_stable": true, "transition_levels": [{"charges": "+1/-1", "above_valence_band_eV": 0.97, "below_conduction_band_eV": 0.2}]}, "ground_state": {"method": "r²SCAN", "program": "our DFT code", "energy_above_hull_meV_per_atom": 0, "magnetic_order": "none"}, "notes_on_the_results": {"notes": ["VASP then ran HSE06 on three of the defect's structures and on the perfect cell, with the atoms held. Those are the states that were stable in r²SCAN or might become so, and the hybrid hasn't tested any other charge. The valence-band top is the perfect cell's highest level, moved by HSE06's own step from its k-point to the true top, and the gap of 1.2 eV is HSE06's by our DFT code. These values leave out spin–orbit coupling, which hardly changes the ground state's gap. The step from the perfect cell's highest filled level to the valence-band top is 0.24 eV, by two HSE06 runs in our DFT code on r²SCAN's structures: the perfect supercell at its one k-point, and the crystal's own cell on a k-mesh. Having only one k-point shifts that level, usually downwards through the exact exchange, and counting the step from it cancels that error.", "As the Fermi level rises through the gap, the defect's charge goes from +1 to −1. (+1/−1) lies 0.97 eV above the valence-band top and 0.20 eV below the conduction-band bottom. It takes more than one electron at once, but there the charge 0 lies 0.04 eV higher, so near that a negative U isn't shown.", "Counting from the valence-band top, the study from r²SCAN's energies, in the same gap, has (+1/−1) at 1.06 eV.", "At a charge of +1, it has 1 Ir at 1.64 Å and 1 P at 1.69 Å. At a charge of −1, it has 1 P at 1.49 Å and 1 Ir at 1.73 Å.", "The remaining notes are on the crystal's structure and ground state.", "At its size, the gap in r²SCAN is typically 20 to 40% too narrow, by our tests, and can be under half the real one."]}, "run_times": {"this_property": ["Our DFT code, r²SCAN single point (12 atoms, 48 k-points): 7 s on 4 vCPUs (AMD EPYC).", "Our DFT code, HSE06 single point with band energies (12 atoms, 80 k-points, bands at 5 k-points): 1.7 min on 16 vCPUs (AMD EPYC).", "Our DFT code, r²SCAN single point with band energies (12 atoms, 96 k-points, bands at 4 k-points): 13 s on 4 vCPUs (AMD EPYC).", "Our DFT code, r²SCAN DFPT Γ-point phonons, permittivity and Born charges with their ground state (12 atoms, 80 k-points, further k-points of its own for the field's response): 34 s on 16 vCPUs (AMD EPYC).", "pydefect, finite-size charge corrections, 17 runs: 2 to 3 s each on 4 vCPUs (AMD EPYC), summing to 38 s.", "Our DFT code, HSE06 single point of the perfect supercell for the step to the valence-band top (72 atoms, 1 k-point): 26 s on 16 vCPUs (Intel Xeon).", "Our DFT code, HSE06 single point with band edges for the step to the valence-band top (12 atoms, 125 k-points): 76 s on 16 vCPUs (Intel Xeon).", "Its runs, timed or not, include those on the perfect crystal, and the semilocal search for the defect's structures."]}}